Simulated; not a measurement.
{"material": "amorphous Sn₆₀Zn₄₀ oxide", "family": "amorphous oxide semiconductors", "design": {"base": "Sn", "second": "Zn", "second_percent": 40, "third": null, "third_percent": 0, "fourth": null, "fourth_percent": 0}, "nominal_atomic_percent": {"O": 61.54, "Sn": 23.08, "Zn": 15.38}, "method": "One cell of this glass, which learned potentials quenched from the melt and DFT then relaxed. One cell's values scatter about the glass's. Springs kept the hot anions from pairing. So fast a quench leaves more disorder than a real glass has, and the composition may really crystallise or unmix. VASP then calculated the cells in r²SCAN+rVV10 at one k-point, without spin. A cell counts as relaxed if no force is over 0.15 eV/Å. A learned potential proposes how the ions follow a strain or a field, and directions in which it slides are pinned. That can leave one cell's modulus a fifth too high. The moduli are Voigt's averages, an upper bound. Neighbours are counted within 1.32 times the cation's usual distance to its three nearest anions, and their means are over the cations. The mean bond length averages each kind of bond's median. The formation energy is from the elements' crystals and molecules, whose runs had their own cutoff and k-meshes, with no correction. The electrons' responses are plain r²SCAN's. ε∞ is from our DFT code, by perturbation theory on a 3×3×3 mesh, with the cells as VASP had relaxed them. The ions' part of κ is VASP's, with Born charges from a finite field at one k-point. The spectrum is VASP's, of independent electrons on a 3×3×3 mesh, with the empty bands raised by HSE06's shift. Tauc's line is fitted where α is 30,000 to 200,000 per cm, and no gap is given where it ends well below the cells' lowest transitions. The index is at 633 nm, from our DFT code's ε∞, with that spectrum's dispersion.", "check_against_measurements": {"summary": "Against measurements on dense films and bulk glasses of oxides and oxynitrides, this method's mean error, and its root-mean-square error in a change, were: density 1% low and 5% (45 cases); Young's modulus 18% low and 21% (29 cases); index 1% high and 3% (34 cases); dielectric constant κ 3% low and 37% (76 cases); Tauc gap 13% low and 23% (31 cases, and 1 with no value). Over amorphous materials of all sorts, they were 1% high and 2% for 50 bond lengths, and 1% high and 13% for 53 coordination numbers. No formation energy or thermal conductivity was compared. Those cases had ε∞ from VASP's finite field at one k-point, so the index and κ with our DFT code's ε∞ haven't been compared with measurements.", "properties": {"density": {"bar": "met", "least_change_taken_as_resolved": "12%"}, "Young's modulus": {"bar": "missed, with an error in a change of 21% (23% among films), against a bar of 11% and 64% for predicting no change", "least_change_taken_as_resolved": "26%"}, "refractive index": {"bar": "missed, with an error in a change of 4.1% among films, against a bar of 3.5% and 19% for predicting no change", "least_change_taken_as_resolved": "7%"}, "dielectric constant κ": {"bar": "missed, with an error in a change of 37% (45% among films), against a bar of 15% and 90% for predicting no change", "least_change_taken_as_resolved": "57%"}, "mean bond length": {"bar": "missed, with an error in a change of 2.7% among films, against a bar of 2% and 22% for predicting no change", "least_change_taken_as_resolved": "4%"}, "mean coordination number": {"bar": "missed, with an error in a change of 13% (15% among films), against a bar of 10% and 69% for predicting no change", "least_change_taken_as_resolved": "17%"}}}, "atoms_in_the_cell": {"O": 61, "Sn": 23, "Zn": 15}, "density_g_per_cm3": 6.409, "youngs_modulus_gpa": 93.146, "mean_coordination": 5.5, "mean_bond_length_angstrom": 2.053, "formation_energy_ev_per_atom": -1.698, "static_dielectric_constant": 16.276, "refractive_index": 2.149, "bulk_modulus_gpa": 109.477, "shear_modulus_gpa": 34.29, "electronic_dielectric_constant": 4.354, "hse06_gap_between_levels_at_gamma_ev": 2.174, "failures": [], "structure_from_the_learned_potential": {"cubic_cell_side_angstrom": 10.701, "positions_angstrom": {"O": [[10.611, 3.271, 2.517], [7.981, 0.355, 8.915], [9.515, 2.812, 8.08], [0.445, 2.688, 10.699], [3.78, 10.168, 10.367], [0.126, 5.443, 0.393], [6.789, 1.611, 1.605], [5.252, 4.169, 2.92], [8.331, 3.222, 10.507], [2.153, 9.182, 4.397], [9.462, 0.648, 0.869], [5.933, 7.043, 6.735], [5.464, 1.789, 10.053], [5.28, 10.07, 7.704], [7.567, 8.987, 3.037], [8.665, 5.649, 6.897], [1.362, 2.23, 6.379], [1.334, 4.468, 8.264], [3.956, 4.812, 8.126], [8.132, 8.591, 6.512], [2.182, 1.693, 8.865], [3.868, 2.052, 1.968], [2.737, 4.468, 1.099], [2.231, 3.325, 3.546], [0.624, 1.197, 4.189], [0.221, 7.657, 5.876], [5.695, 4.667, 0.195], [4.694, 7.251, 0.89], [7.849, 6.814, 1.377], [0.918, 5.132, 5.153], [5.819, 1.762, 4.309], [1.715, 7.555, 0.395], [0.899, 7.359, 8.48], [6.918, 4.005, 8.289], [3.797, 3.834, 5.711], [0.302, 6.742, 2.985], [9.876, 8.546, 0.818], [9.159, 5.631, 9.425], [8.751, 1.301, 3.323], [10.647, 10.466, 6.553], [3.096, 6.891, 6.183], [7.16, 1.732, 6.93], [5.274, 9.989, 2.417], [2.612, 9.882, 7.24], [6.591, 4.462, 5.396], [9.264, 3.639, 5.072], [6.944, 9.489, 0.306], [6.701, 6.602, 9.485], [7.856, 4.252, 2.039], [8.529, 6.58, 4.154], [9.003, 8.251, 9.065], [4.362, 1.787, 7.357], [3.544, 0.852, 4.855], [1.49, 0.746, 1.596], [10.688, 10.392, 9.227], [10.086, 9.32, 3.604], [5.912, 6.845, 3.398], [2.872, 6.562, 3.142], [7.14, 10.451, 5.211], [3.831, 7.5, 8.764], [4.908, 9.216, 5.243]], "Sn": [[8.057, 3.701, 6.628], [7.753, 7.102, 7.866], [1.702, 0.181, 5.492], [10.477, 4.045, 9.444], [8.843, 9.9, 10.307], [1.713, 7.093, 4.692], [7.638, 5.254, 0.044], [8.903, 2.465, 1.689], [1.607, 6.021, 1.65], [9.303, 7.78, 2.651], [10.542, 7.226, 10.106], [2.814, 3.227, 7.47], [5.379, 2.981, 1.134], [3.682, 0.382, 8.637], [5.433, 0.629, 5.995], [7.181, 2.184, 9.005], [1.778, 2.732, 1.644], [4.073, 2.772, 4.033], [7.02, 0.355, 3.276], [4.287, 8.34, 6.971], [0.469, 3.204, 4.596], [6.272, 8.158, 1.699], [7.121, 5.21, 3.645]], "Zn": [[4.452, 5.883, 2.341], [8.04, 10.521, 7.033], [6.72, 8.293, 4.985], [0.096, 1.316, 7.859], [0.683, 9.076, 7.778], [3.366, 8.291, 10.507], [0.856, 0.702, 10.534], [5.469, 0.072, 0.474], [10.568, 0.213, 2.681], [4.886, 5.905, 9.462], [5.033, 5.198, 6.453], [9.91, 5.96, 5.5], [2.336, 6.189, 7.957], [3.814, 9.747, 3.644], [9.713, 9.078, 5.422]]}}, "structure_relaxed_by_dft": {"cubic_cell_side_angstrom": 10.669, "positions_angstrom": {"O": [[10.589, 3.283, 2.498], [7.956, 0.365, 8.893], [9.471, 2.798, 8.039], [0.473, 2.676, 10.652], [3.75, 10.144, 10.348], [0.11, 5.416, 0.403], [6.777, 1.614, 1.59], [5.241, 4.144, 2.918], [8.331, 3.224, 10.472], [2.148, 9.143, 4.378], [9.431, 0.655, 0.872], [5.919, 7.013, 6.718], [5.425, 1.791, 10.011], [5.284, 10.032, 7.693], [7.554, 8.969, 3.016], [8.637, 5.627, 6.877], [1.359, 2.216, 6.354], [1.303, 4.445, 8.218], [3.931, 4.789, 8.134], [8.107, 8.558, 6.5], [2.171, 1.671, 8.842], [3.85, 2.027, 1.959], [2.748, 4.456, 1.073], [2.227, 3.338, 3.525], [0.625, 1.198, 4.156], [0.236, 7.647, 5.879], [5.679, 4.656, 0.202], [4.678, 7.215, 0.868], [7.831, 6.795, 1.369], [0.934, 5.114, 5.155], [5.803, 1.752, 4.286], [1.693, 7.541, 0.434], [0.906, 7.326, 8.473], [6.9, 4.02, 8.286], [3.773, 3.827, 5.703], [0.284, 6.692, 2.994], [9.842, 8.527, 0.826], [9.132, 5.631, 9.388], [8.73, 1.314, 3.331], [10.599, 10.44, 6.522], [3.111, 6.853, 6.16], [7.122, 1.748, 6.906], [5.26, 9.954, 2.4], [2.607, 9.848, 7.213], [6.55, 4.442, 5.385], [9.228, 3.648, 5.039], [6.92, 9.462, 0.29], [6.672, 6.603, 9.468], [7.845, 4.253, 2.041], [8.486, 6.581, 4.166], [8.977, 8.233, 9.039], [4.348, 1.779, 7.332], [3.531, 0.845, 4.835], [1.502, 0.734, 1.576], [10.658, 10.344, 9.194], [10.074, 9.287, 3.587], [5.891, 6.83, 3.38], [2.865, 6.537, 3.127], [7.141, 10.429, 5.203], [3.811, 7.492, 8.74], [4.909, 9.195, 5.225]], "Sn": [[8.021, 3.691, 6.604], [7.732, 7.078, 7.851], [1.688, 0.179, 5.466], [10.428, 4.027, 9.412], [8.821, 9.878, 10.278], [1.716, 7.067, 4.682], [7.616, 5.246, 0.035], [8.879, 2.468, 1.693], [1.59, 5.982, 1.657], [9.272, 7.753, 2.647], [10.51, 7.209, 10.087], [2.798, 3.214, 7.455], [5.354, 2.97, 1.134], [3.68, 0.371, 8.611], [5.43, 0.626, 5.979], [7.152, 2.188, 8.979], [1.785, 2.717, 1.631], [4.057, 2.763, 4.03], [7.011, 0.355, 3.267], [4.286, 8.314, 6.948], [0.468, 3.198, 4.582], [6.248, 8.134, 1.681], [7.095, 5.193, 3.645]], "Zn": [[4.433, 5.845, 2.315], [8.03, 10.486, 7.021], [6.711, 8.233, 4.958], [0.086, 1.304, 7.838], [0.678, 9.027, 7.729], [3.335, 8.269, 10.483], [0.893, 0.694, 10.471], [5.441, 0.076, 0.479], [10.547, 0.198, 2.645], [4.854, 5.905, 9.464], [4.991, 5.201, 6.44], [9.887, 5.939, 5.493], [2.329, 6.16, 7.936], [3.803, 9.722, 3.624], [9.668, 9.051, 5.398]]}}, "run_times": ["r²SCAN response to a field in our DFT code, 4 runs (99 to 101 atoms): 25 to 32 s each on one H100."]}